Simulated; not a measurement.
{"material": "amorphous Ga₀.₉Ti₀.₁O₁.₅₅ on GaN", "family": "amorphous insulators on GaN and silicon carbide", "design": {"channel": "GaN", "host": "Ga", "guest": "Ti", "share": 0.1, "nitrogen": 0}, "what": "one cell of amorphous Ga₀.₉Ti₀.₁O₁.₅₅", "formula": "Ga42Ti5O73", "method": "Quenched from the melt with the learned potential PET-MAD, which also gave the vibrations, and relaxed with its cell in r²SCAN (our DFT code). The gap with vibrations is from one snapshot, so its difference from the gap at rest is noisy. A gap is at Γ. It passes over one filled level for every 20 anions, and up to as many empty ones that are spread over fewer than ten atoms. The optical permittivity is from r²SCAN in VASP.", "check_against_measurements": {"summary": "Barriers for holes were compared with 18 photoemission values from three groups, mostly of simple oxides on GaN. A change of insulator within one group's values was 0.63 eV off, against 1.03 eV for predicting no change, but among the metal oxides alone it was hardly better than predicting no change. Barriers for electrons failed the same check (1.6 eV off, no better than no change), and oxynitrides, the interface's own dipole and the other properties are unchecked.", "properties": {"barrier for holes": {"bar": "missed, with an error in a change of 0.63 eV, where 0.5 was allowed and predicting no change gives 1.03", "least_change_taken_as_resolved": "0.65 eV"}}, "failed": {"barrier for electrons": "an error in a change of 1.63 eV, against a bar of 0.50 and 1.60 for predicting no change"}}, "known_limit": "Against 12 measured cases on GaN and SiC, ten of this method's conduction edges were within about 0.8 eV, as often high as low. MgO's was about 3 eV too low, and that of an oxide of Al and Ti 1.5 eV too high. So a change in the barrier for electrons between insulators was no better than predicting none.", "caveats": ["By our own rule, a cell is partly crystallised if its cations' strongest Bragg peak is over half a perfect crystal's. Glassy ones have 0.15 to 0.4 of it, and some lie between.", "The hybrid's gaps of these glasses can miss those of real films by about 2 eV either way. Silica's is 9.9 eV against a measured 8.9 (Afanas'ev and Stesmans, 2000), and MgO's barriers on GaN are 2.3 eV for holes and 0.1 for electrons, against a measured 1.2 and 2.8 (Supardan and colleagues, 2019)."], "quench_ps": 15.0, "partly_crystallised": false, "density_g_cm3": 4.988, "optical_permittivity_zz": 3.641, "gap_ev": {"r2scan": 3.02, "hse06": 4.13, "dielectric_dependent_pbe0": 5.114, "dielectric_dependent_pbe0_with_vibrations": 4.836}, "cations": {"Ga": {"anions_around": 4.619, "median_bond_angstrom": 1.894}, "Ti": {"anions_around": 5.8, "median_bond_angstrom": 1.977}}, "largest_force_left_ev_angstrom": 0.028, "structure_from_learned_potential": {"lattice_angstrom": [[11.307, 0.0, 0.0], [0.0, 11.307, 0.0], [0.0, 0.0, 11.307]], "sites_fractional": [["O", 0.6267, 0.8292, 0.752], ["Ga", 0.5292, 0.3551, 0.9748], ["Ga", 0.6818, 0.7965, 0.0286], ["Ga", 0.1315, 0.0832, 0.7107], ["Ti", 0.8338, 0.7012, 0.5376], ["O", 0.7835, 0.8763, 0.5288], ["O", 0.2231, 0.6137, 0.5724], ["O", 0.9174, 0.9555, 0.9143], ["O", 0.0023, 0.1713, 0.7767], ["Ga", 0.1912, 0.4937, 0.2168], ["O", 0.5932, 0.0307, 0.6062], ["Ga", 0.5423, 0.5388, 0.4473], ["O", 0.1008, 0.3912, 0.6304], ["O", 0.0809, 0.7446, 0.2859], ["Ga", 0.9266, 0.8002, 0.2839], ["Ga", 0.1369, 0.6733, 0.4286], ["O", 0.5443, 0.0185, 0.1434], ["Ga", 0.354, 0.7214, 0.5864], ["O", 0.6613, 0.059, 0.3747], ["Ga", 0.5416, 0.9239, 0.8612], ["O", 0.6875, 0.9554, 0.9345], ["O", 0.443, 0.4165, 0.3956], ["O", 0.5721, 0.4755, 0.5953], ["O", 0.9201, 0.9552, 0.3457], ["O", 0.0874, 0.3583, 0.2207], ["O", 0.1433, 0.8093, 0.0052], ["Ga", 0.4616, 0.158, 0.1388], ["O", 0.7196, 0.852, 0.1832], ["Ga", 0.8647, 0.6053, 0.0827], ["O", 0.2251, 0.2838, 0.4268], ["O", 0.1365, 0.5735, 0.0794], ["O", 0.8113, 0.7105, 0.3578], ["Ga", 0.8292, 0.3594, 0.9263], ["O", 0.044, 0.9925, 0.5837], ["O", 0.5169, 0.8158, 0.9892], ["O", 0.116, 0.1117, 0.2757], ["O", 0.7004, 0.6414, 0.1091], ["O", 0.854, 0.7528, 0.7055], ["Ga", 0.801, 0.8745, 0.8056], ["Ga", 0.6671, 0.4772, 0.1482], ["O", 0.1722, 0.665, 0.8321], ["O", 0.3394, 0.9926, 0.0251], ["Ga", 0.4426, 0.8878, 0.1228], ["Ga", 0.686, 0.0084, 0.2259], ["Ga", 0.8486, 0.6227, 0.8151], ["O", 0.885, 0.522, 0.9462], ["Ga", 0.622, 0.8739, 0.5774], ["Ga", 0.4529, 0.3937, 0.2346], ["Ga", 0.9603, 0.0741, 0.236], ["O", 0.9386, 0.2767, 0.0228], ["O", 0.8385, 0.3689, 0.7516], ["O", 0.2993, 0.3724, 0.1952], ["O", 0.4428, 0.644, 0.7145], ["Ga", 0.3702, 0.7459, 0.3252], ["O", 0.6208, 0.5534, 0.3047], ["O", 0.4445, 0.8643, 0.5861], ["Ga", 0.1052, 0.6643, 0.6738], ["Ga", 0.1815, 0.7334, 0.15], ["O", 0.5097, 0.7893, 0.2517], ["O", 0.5519, 0.2694, 0.208], ["O", 0.1885, 0.9887, 0.8379], ["O", 0.5056, 0.471, 0.0958], ["Ga", 0.9914, 0.8686, 0.0252], ["Ga", 0.9366, 0.3401, 0.176], ["O", 0.8176, 0.5475, 0.5746], ["Ga", 0.6647, 0.7126, 0.2677], ["Ga", 0.4195, 0.4843, 0.7393], ["O", 0.9286, 0.7495, 0.1217], ["O", 0.3242, 0.1296, 0.2183], ["O", 0.6843, 0.2987, 0.4346], ["O", 0.7993, 0.7488, 0.923], ["Ti", 0.6238, 0.1615, 0.4935], ["O", 0.4377, 0.2168, 0.982], ["Ga", 0.1104, 0.3909, 0.4667], ["O", 0.2633, 0.0474, 0.5986], ["Ga", 0.8047, 0.0655, 0.9761], ["Ga", 0.841, 0.2707, 0.4257], ["O", 0.9464, 0.3782, 0.4798], ["Ti", 0.3087, 0.1065, 0.9136], ["Ti", 0.6662, 0.4022, 0.7005], ["O", 0.6794, 0.2444, 0.6608], ["O", 0.4591, 0.1769, 0.5165], ["Ga", 0.8946, 0.9903, 0.5099], ["O", 0.1801, 0.1577, 0.0106], ["Ga", 0.2095, 0.245, 0.2631], ["Ga", 0.6053, 0.6678, 0.7035], ["O", 0.9887, 0.5688, 0.7379], ["Ga", 0.0669, 0.2357, 0.9233], ["O", 0.3417, 0.3826, 0.6388], ["Ga", 0.1841, 0.9163, 0.544], ["O", 0.6907, 0.3735, 0.0138], ["O", 0.4327, 0.0253, 0.8013], ["O", 0.8143, 0.0652, 0.1368], ["O", 0.0076, 0.7127, 0.5267], ["Ga", 0.2117, 0.359, 0.7474], ["O", 0.7803, 0.1927, 0.8809], ["O", 0.5395, 0.3926, 0.8129], ["Ga", 0.1696, 0.5294, 0.9256], ["O", 0.2504, 0.8062, 0.4423], ["O", 0.891, 0.2228, 0.28], ["O", 0.8093, 0.0173, 0.7231], ["O", 0.1348, 0.5206, 0.3724], ["Ga", 0.3711, 0.3104, 0.4973], ["O", 0.3051, 0.4606, 0.8537], ["O", 0.8392, 0.4715, 0.1824], ["Ga", 0.4258, 0.0294, 0.6289], ["O", 0.0984, 0.3885, 0.8753], ["O", 0.0469, 0.9725, 0.1333], ["Ga", 0.94, 0.446, 0.6391], ["O", 0.6475, 0.7061, 0.5491], ["O", 0.1969, 0.8141, 0.6772], ["O", 0.2915, 0.8649, 0.1996], ["Ga", 0.2088, 0.0214, 0.1567], ["O", 0.4316, 0.6588, 0.4515], ["Ti", 0.8281, 0.1691, 0.7198], ["Ga", 0.1911, 0.828, 0.8466], ["O", 0.29, 0.636, 0.2323], ["O", 0.6969, 0.5613, 0.7833], ["O", 0.8487, 0.1459, 0.5363], ["O", 0.2378, 0.2003, 0.7828]]}, "structure_after_r2scan": {"lattice_angstrom": [[11.213, 0.299, -0.024], [0.299, 11.579, 0.07], [-0.024, 0.07, 11.125]], "sites_fractional": [["O", 0.6259, 0.8238, 0.7501], ["Ga", 0.5359, 0.3477, 0.994], ["Ga", 0.6957, 0.7944, 0.0371], ["Ga", 0.1313, 0.082, 0.7042], ["Ti", 0.8354, 0.7023, 0.5361], ["O", 0.7837, 0.8772, 0.5266], ["O", 0.2193, 0.6191, 0.5847], ["O", 0.9235, 0.9432, 0.9136], ["O", 0.9991, 0.1655, 0.7716], ["Ga", 0.1793, 0.5073, 0.2119], ["O", 0.5932, 0.0288, 0.6126], ["Ga", 0.5455, 0.5243, 0.4425], ["O", 0.0998, 0.3904, 0.6141], ["O", 0.0797, 0.7617, 0.2943], ["Ga", 0.9179, 0.8103, 0.2761], ["Ga", 0.1384, 0.6777, 0.4346], ["O", 0.5483, 0.0154, 0.1491], ["Ga", 0.3548, 0.7228, 0.5904], ["O", 0.658, 0.0603, 0.3775], ["Ga", 0.5454, 0.9165, 0.8633], ["O", 0.6906, 0.9519, 0.9342], ["O", 0.4467, 0.41, 0.388], ["O", 0.5833, 0.4693, 0.5947], ["O", 0.9171, 0.9598, 0.3448], ["O", 0.0784, 0.3645, 0.2534], ["O", 0.1722, 0.8077, 0.013], ["Ga", 0.4536, 0.1469, 0.1223], ["O", 0.734, 0.8526, 0.1941], ["Ga", 0.9096, 0.5929, 0.0948], ["O", 0.227, 0.29, 0.4264], ["O", 0.0858, 0.5538, 0.0747], ["O", 0.8251, 0.708, 0.3584], ["Ga", 0.8372, 0.3614, 0.928], ["O", 0.0462, 0.9822, 0.5873], ["O", 0.5275, 0.8161, 0.9973], ["O", 0.1107, 0.1274, 0.2567], ["O", 0.7192, 0.6468, 0.1167], ["O", 0.8591, 0.7457, 0.7061], ["Ga", 0.8073, 0.8689, 0.805], ["Ga", 0.6758, 0.4944, 0.1426], ["O", 0.0981, 0.7084, 0.8348], ["O", 0.3447, 0.9994, 0.0319], ["Ga", 0.4519, 0.8884, 0.1304], ["Ga", 0.6928, 0.0068, 0.2306], ["Ga", 0.8463, 0.6204, 0.8175], ["O", 0.8939, 0.5193, 0.9471], ["Ga", 0.6231, 0.8738, 0.5755], ["Ga", 0.4457, 0.3968, 0.2236], ["Ga", 0.9607, 0.072, 0.2324], ["O", 0.944, 0.2749, 0.0285], ["O", 0.8345, 0.3632, 0.7534], ["O", 0.2886, 0.3831, 0.1866], ["O", 0.4455, 0.6427, 0.7176], ["Ga", 0.3806, 0.7396, 0.3273], ["O", 0.635, 0.5511, 0.3093], ["O", 0.4519, 0.866, 0.5681], ["Ga", 0.0877, 0.6655, 0.6758], ["Ga", 0.1924, 0.77, 0.1731], ["O", 0.5229, 0.7812, 0.2582], ["O", 0.5376, 0.2728, 0.1591], ["O", 0.1846, 0.992, 0.8379], ["O", 0.5106, 0.4832, 0.1007], ["Ga", 0.0102, 0.8597, 0.0226], ["Ga", 0.9376, 0.333, 0.1842], ["O", 0.8431, 0.5542, 0.5716], ["Ga", 0.6765, 0.7063, 0.2756], ["Ga", 0.3987, 0.4955, 0.7518], ["O", 0.936, 0.7504, 0.1162], ["O", 0.3257, 0.1378, 0.2195], ["O", 0.6711, 0.2916, 0.4333], ["O", 0.7985, 0.7456, 0.9188], ["Ti", 0.6206, 0.158, 0.5], ["O", 0.4341, 0.2102, 0.9625], ["Ga", 0.0924, 0.3915, 0.4423], ["O", 0.2611, 0.0476, 0.5897], ["Ga", 0.807, 0.0545, 0.9724], ["Ga", 0.8307, 0.2631, 0.4259], ["O", 0.9333, 0.3649, 0.479], ["Ti", 0.3172, 0.1069, 0.8991], ["Ti", 0.6543, 0.3976, 0.7176], ["O", 0.6727, 0.244, 0.6699], ["O", 0.455, 0.1788, 0.5184], ["Ga", 0.8938, 0.9858, 0.5133], ["O", 0.1832, 0.1554, 0.0071], ["Ga", 0.2118, 0.252, 0.2637], ["Ga", 0.6065, 0.6666, 0.7027], ["O", 0.9955, 0.5507, 0.7495], ["Ga", 0.0634, 0.2249, 0.9185], ["O", 0.3475, 0.384, 0.6467], ["Ga", 0.1934, 0.9117, 0.5487], ["O", 0.6975, 0.3856, 0.0105], ["O", 0.4297, 0.0145, 0.7979], ["O", 0.8164, 0.0606, 0.135], ["O", 0.0116, 0.7279, 0.5347], ["Ga", 0.205, 0.3611, 0.7398], ["O", 0.783, 0.1882, 0.887], ["O", 0.5243, 0.4043, 0.8293], ["Ga", 0.0999, 0.5291, 0.9029], ["O", 0.2544, 0.7996, 0.4461], ["O", 0.8811, 0.2173, 0.278], ["O", 0.8106, 0.0129, 0.7257], ["O", 0.1268, 0.533, 0.3717], ["Ga", 0.3697, 0.3169, 0.4997], ["O", 0.2562, 0.495, 0.8321], ["O", 0.8474, 0.4697, 0.1848], ["Ga", 0.4252, 0.0254, 0.6197], ["O", 0.0884, 0.3702, 0.8663], ["O", 0.0575, 0.9657, 0.1334], ["Ga", 0.9394, 0.4342, 0.641], ["O", 0.6555, 0.707, 0.5494], ["O", 0.2434, 0.819, 0.685], ["O", 0.311, 0.8697, 0.2189], ["Ga", 0.2076, 0.0434, 0.1402], ["O", 0.4326, 0.6464, 0.456], ["Ti", 0.8229, 0.1628, 0.7236], ["Ga", 0.1927, 0.8345, 0.8436], ["O", 0.2839, 0.6405, 0.2269], ["O", 0.7005, 0.5566, 0.7807], ["O", 0.8417, 0.1395, 0.5379], ["O", 0.2384, 0.1998, 0.7755]]}, "run_times": ["r²SCAN and HSE06 on the channel's crystal in our DFT code (4 atoms): 11 s on 16 vCPUs (Intel Xeon).", "melt, quench and vibrations of the glass with PET-MAD, 6 runs (120 atoms): 1,070 to 3,274 s each on 4 vCPUs (AMD EPYC, Intel Xeon).", "r²SCAN relaxation of the glass in our DFT code, 6 runs (120 atoms): 166 to 704 s each on 16 vCPUs (AMD EPYC, Intel Xeon).", "levels of the glass in our DFT code, once with HSE06 and twice with dielectric-dependent PBE0, 6 runs (120 atoms): 421 to 1,448 s each on 16 vCPUs (AMD EPYC, Intel Xeon).", "melt and quench of the insulator on the channel with PET-MAD, 10 runs (302 atoms): 1,034 to 2,246 s each on 16 vCPUs (AMD EPYC, Intel Xeon).", "r²SCAN relaxation of the stack in our DFT code, 10 runs (392 atoms): 393 to 723 s each on 16 vCPUs (AMD EPYC, Intel Xeon)."]}